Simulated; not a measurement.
{"formula": "BaTe3O8", "space_group": "C2/c", "property": "electric field gradients and quadrupole couplings", "method": {"name": "r²SCAN", "program": "dft", "known_error": "In our tests on 74 crystals, 83 quadrupole couplings of various elements lay typically 10% from the measured ones, and within 25% four times in five, though small ones can be far off."}, "notes": ["The gradients are for atoms at rest. Vzz is the tensor's principal value of largest size. A coupling is the size of eQVzz/h, for the isotope's tabulated quadrupole moment Q (Stone, IAEA, INDC(NDS)-0833, 2021). A site's number counts its element's sites in the structure's order.", "Spin–orbit coupling is left out, which can move the gradients at and beside Te. In our tests it moved some heavy elements' by next to nothing, and Bi's in Bi₂Se₃ by over half.", "The remaining notes are on the crystal's structure and ground state.", "The gap in r²SCAN is typically 20 to 30% too narrow, by our tests."], "caution": "The crystal's structure or ground state is in some doubt; see the notes after the results.", "values": {"sites": {"Ba": {"Vzz_1e21_V_per_m2": 11.3, "asymmetry": 0.16, "isotope": "137Ba", "quadrupole_coupling_size_MHz": 64.6, "highest_NQR_line_MHz": 32.4}, "Te1": {"Vzz_1e21_V_per_m2": -30.9, "asymmetry": 0.52}, "Te2": {"Vzz_1e21_V_per_m2": -49.6, "asymmetry": 0.06}, "O1": {"Vzz_1e21_V_per_m2": 11.3, "asymmetry": 0.55, "Vzz_axis": "at 25° to its shortest bond (to Te)", "isotope": "17O", "quadrupole_coupling_size_MHz": 7.01, "highest_NQR_line_MHz": 2.0}, "O2": {"Vzz_1e21_V_per_m2": 15.1, "asymmetry": 0.05, "Vzz_axis": "towards a neighbouring Te", "isotope": "17O", "quadrupole_coupling_size_MHz": 9.36, "highest_NQR_line_MHz": 2.81}, "O3": {"Vzz_1e21_V_per_m2": 13.7, "asymmetry": 0.61, "Vzz_axis": "at 17° to its shortest bond (to Te)", "isotope": "17O", "quadrupole_coupling_size_MHz": 8.47, "highest_NQR_line_MHz": 2.39}, "O4": {"Vzz_1e21_V_per_m2": 11.7, "asymmetry": 0.43, "Vzz_axis": "at 16° to its shortest bond (to Te)", "isotope": "17O", "quadrupole_coupling_size_MHz": 7.27, "highest_NQR_line_MHz": 2.11}}}, "structure": {"cell": {"a": 13.281, "b": 6.338, "c": 10.014, "beta": 115.09}, "sites": [["Ba", "4e", 0, 0.4436, 0.25], ["Te", "4a", 0, 0, 0], ["Te", "8f", 0.2076, 0.0958, 0.8578], ["O", "8f", 0.0853, 0.1919, 0.6641], ["O", "8f", 0.0863, 0.2267, 0.1018], ["O", "8f", 0.1039, 0.0648, 0.406], ["O", "8f", 0.1943, 0.3813, 0.907]], "relaxed_in": "r²SCAN", "starting_structure": "a guess, made by putting other elements into another crystal's structure, and relaxing or resizing it with learned potentials"}, "ground_state": {"method": "r²SCAN", "program": "dft", "energy_above_hull_meV_per_atom": 17, "magnetic_order": "none"}, "notes_on_the_results": {"notes": ["By Löwdin's projections, O2's p orbital along the axis of Vzz holds 1.43 electrons, and the two across it 1.82 each on average; O3's p orbital along the axis of Vzz holds 1.44 electrons, and the two across it 1.81 each on average; O4's p orbital along the axis of Vzz holds 1.46 electrons, and the two across it 1.77 each on average. These counts move charge from anions to cations, so they compare only between sites with like neighbours, and to about 0.03 electron. In our tests such counts followed large changes of a gradient, but not always those of about 10%.", "The remaining notes are on the crystal's structure and ground state.", "Another structure of this formula, one built by analogy in space group P4_2/m, lies 7 meV per atom below the crystal."]}, "run_times": {"this_property": ["r²SCAN single point with electric field gradients (24 atoms, 100 k-points): 9 s on 16 vCPUs (AMD EPYC).", "r²SCAN single point (24 atoms, 100 k-points): 14 s on 16 vCPUs (AMD EPYC).", "Together these used 6.1 vCPU-minutes."]}}